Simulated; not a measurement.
{"formula": "SrCu2Sb2", "space_group": "P4/nmm", "property": "vacancy", "of": {"defect": "Cu vacancy", "site": ["Cu", "2a", 0.75, 0.25, 0], "charge": 0}, "method": {"name": "r²SCAN supercell, relaxed in a fixed cell", "program": "dft", "known_error": "In 25 pure metals the vacancy's energy was 0.3 eV from the measured one on average and up to 1.1 eV off; no alloy or metallic compound was checked, and of magnetic compounds only two oxides, whose O vacancies were 0.3 and 0.9 eV too high."}, "notes": ["It is in a supercell of 50 atoms that repeats every 10.2 Å.", "In the compound the chemical potential of Cu is at most its element's, and wherever it is lower, the vacancy costs less by as much.", "An element's sites are numbered in the order in which the structure lists them.", "The values leave out spin–orbit coupling."], "caution": "The crystal's structure or ground state is in some doubt; see the notes after the results.", "values": {"formation_energy_with_its_atom_put_in_its_element_eV": 0.15, "the_same_with_no_atom_moved_eV": 0.24, "element_as": "fcc Cu (space group Fm-3m)", "change_of_net_moment_muB": 0.0}, "structure": {"origin_choice": 2, "cell": {"a": 4.557, "c": 10.802}, "sites": [["Sr", "2c", 0.25, 0.25, 0.2372], ["Cu", "2a", 0.75, 0.25, 0], ["Cu", "2c", 0.25, 0.25, 0.6328], ["Sb", "2b", 0.75, 0.25, 0.5], ["Sb", "2c", 0.25, 0.25, 0.8707]], "relaxed_in": "r²SCAN", "starting_structure": "a calculated one from the Materials Project"}, "ground_state": {"method": "r²SCAN", "program": "dft", "energy_above_hull_meV_per_atom": 0, "magnetic_order": "none"}, "notes_on_the_results": {"notes": ["Of the sites that DFT relaxed, the cheapest is Cu1.", "Relaxing moves the nearest atoms: 4 Sb by 0.04 Å outwards.", "A learned potential (PET-OMat) gave DFT its first guesses, and found no other low minimum by pushing the atoms around this vacancy. Also relaxed: Cu2, 0.02 eV higher (its largest move is Sb's 0.09 Å).", "The remaining notes are on the crystal's structure and ground state.", "Learned potentials relaxed some other structures of this formula and put them higher, and DFT didn't calculate them, so one may still be lower."]}, "run_times": {"this_property": ["The learned potential PET-OMat, relaxations of a supercell with a vacancy (49 atoms, 2 defect positions): 33 s on 16 vCPUs (Intel Xeon).", "r²SCAN relaxation in a fixed cell, 3 runs (18 k-points): from 41 s (50 atoms, 4 steps) to 2.0 min (49 atoms, 5 steps) on 16 vCPUs, summing to 4.3 min.", "r²SCAN single point, 6 runs (49 atoms): from 61 s (18 k-points, spin-polarised) to 8.1 min (144 k-points) on 16 vCPUs, summing to 16 min.", "r²SCAN single point, 3 runs: from 14 s (10 atoms, 90 k-points) to 2.2 min (49 atoms, 18 k-points) on 4 vCPUs (Intel Xeon), summing to 3.8 min.", "r²SCAN single point (49 atoms, 18 k-points): 4 s on one H100 GPU.", "Together these used 5.9 vCPU-hours and 4 s of an H100.", "Its runs, timed or not, include those on the perfect crystal, but not any shared ones behind its element's energy."]}}